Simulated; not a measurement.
{"formula": "ZnFeTi(PO4)3", "space_group": "R3c", "property": "electric field gradients and quadrupole couplings", "method": {"name": "r²SCAN+U (U = 2.5 eV on Fe and 1.4 eV on Ti)", "program": "dft", "known_error": "In our tests on 74 crystals, none a known magnet or with a U, 83 quadrupole couplings lay typically 10% from the measured ones, but small ones can be far off, and in four salts with nearly degenerate d orbitals Fe's Mössbauer splittings were mostly 1.6 to 3 times too large."}, "notes": ["The gradients are for atoms at rest. Vzz is the tensor's principal value of largest size. A coupling is the size of eQVzz/h, for the isotope's tabulated quadrupole moment Q (Stone, IAEA, INDC(NDS)-0833, 2021). A site's number counts its element's sites in the structure's order.", "The gradients are those of the magnetic state, whose order, uneven filling of the orbitals or slight distortion can give a site a gradient or an asymmetry that the structure's symmetry forbids. Where it makes a site's atoms differ, the largest is given. An NQR line leaves out the hyperfine field of that order, which would split it.", "The remaining notes are on the crystal's structure and ground state.", "In our tests on oxides, the gap in r²SCAN with a U missed measured ones by 0.5 eV on average, and was about as often too wide as too narrow.", "r²SCAN+U can choose the wrong magnetic order, or give one to a crystal that really has none."], "structure": {"cell": {"a": 8.553, "c": 20.529}, "sites": [["Zn", "6a", 0, 0, -0.0002], ["Fe", "6a", 0, 0, 0.1417], ["Ti", "6a", 0, 0, 0.3533], ["P", "18b", 0.0386, 0.3708, 0.4131], ["O", "18b", 0.0029, 0.1912, 0.8076], ["O", "18b", 0.0179, 0.1811, 0.4222], ["O", "18b", 0.1437, 0.4635, 0.3527], ["O", "18b", 0.1664, 0.4828, 0.7396]], "relaxed_in": "r²SCAN+U (U = 2.5 eV on Fe and 1.4 eV on Ti)", "starting_structure": "a calculated one from the Materials Project"}, "values": {"sites": {"Zn": {"Vzz_1e21_V_per_m2": -2.29, "asymmetry": 0.0, "Vzz_axis": "along c", "isotope": "67Zn", "quadrupole_coupling_size_MHz": 6.75, "highest_NQR_line_MHz": 2.03}, "Fe": {"Vzz_1e21_V_per_m2": 1.6, "asymmetry": 0.0}, "Ti": {"Vzz_1e21_V_per_m2": 0.31, "asymmetry": 0.0, "isotope": "49Ti", "quadrupole_coupling_size_MHz": 1.84, "highest_NQR_line_MHz": 0.393}, "P": {"Vzz_1e21_V_per_m2": 1.89, "asymmetry": 0.67}, "O1": {"Vzz_1e21_V_per_m2": 9.92, "asymmetry": 0.07, "isotope": "17O", "quadrupole_coupling_size_MHz": 6.14, "highest_NQR_line_MHz": 1.84}, "O2": {"Vzz_1e21_V_per_m2": 9.46, "asymmetry": 0.75, "isotope": "17O", "quadrupole_coupling_size_MHz": 5.86, "highest_NQR_line_MHz": 1.62}, "O3": {"Vzz_1e21_V_per_m2": 10.0, "asymmetry": 0.13, "isotope": "17O", "quadrupole_coupling_size_MHz": 6.19, "highest_NQR_line_MHz": 1.85}, "O4": {"Vzz_1e21_V_per_m2": 9.88, "asymmetry": 0.67, "isotope": "17O", "quadrupole_coupling_size_MHz": 6.12, "highest_NQR_line_MHz": 1.71}}}, "ground_state": {"method": "r²SCAN+U", "program": "dft", "energy_above_hull_meV_per_atom": 9, "magnetic_order": "antiferromagnetic"}, "run_times": {"this_property": ["r²SCAN+U single point with electric field gradients (36 atoms, 108 k-points, spin-polarised): 54 s on 16 vCPUs (AMD EPYC)."]}}